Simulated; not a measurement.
{"formula": "AgPdRhO4", "space_group": "Imma", "property": "surface energy and band edges", "of": {"face": "(0 1 1)", "termination": "half a plane of Pd, with Ag at 0.62 Å beneath it as cut"}, "method": {"name": "r²SCAN on a slab, with HSE06 for the band edges that are marked so", "program": "dft", "known_error": "In our tests on ten faces, ionisation energies were on average 0.4 eV off in HSE06 and 0.8 in r²SCAN, and up to 1.1 and 1.7 too low (MgO), and seven faces' affinities 0.3 and 0.4 eV off on average, and up to 0.9 and 1.2; the surface energy is untested."}, "notes": ["The band edges given are the crystal's own.", "The surface stress is rough: in our test on one face of a metal, it went from 0.8 to 1.9 N/m with the mesh and the thickness.", "The cut leaves half of one plane on each side, and a face that ends in a whole plane can have very different values.", "The cut breaks 8.9 Pd–O (2.03 to 2.05 Å) and 5.9 Ag–O (2.22 Å) bonds per nm², for the two new faces together.", "The slab is bare and stoichiometric. A learned potential (PET-OMat) chose its cut and starting positions, from which r²SCAN relaxed it, with its middle held. A reconstruction may have been missed.", "The remaining notes are on the crystal's structure and ground state.", "r²SCAN puts Cu's and Ag's filled d levels too high, so such a compound's gap is typically 0.8 to 1.5 eV too narrow, and can close."], "caution": "Some of these results are doubtful; see the notes after them.", "values": {"surface_energy_J_per_m2": 1.23, "ionisation_energy_eV": 4.61, "electron_affinity_eV": 4.34, "ionisation_energy_hse06_eV": 5.15, "electron_affinity_hse06_eV": 3.94, "work_function_eV": 4.51, "gap_at_face_eV": 0.0, "tensile_surface_stress_averaged_over_directions_N_per_m": -0.5, "outer_atoms_move_out_from_slab_middle_A": {"Pd": 0.08}}, "structure": {"cell": {"a": 6.246, "b": 6.291, "c": 8.769}, "sites": [["Ag", "4e", 0, 0.25, 0.6283], ["Pd", "4a", 0, 0, 0], ["Rh", "4c", 0.25, 0.25, 0.25], ["O", "8h", 0, 0.0427, 0.2299], ["O", "8i", 0.2096, 0.25, 0.0187]], "relaxed_in": "r²SCAN", "starting_structure": "a calculated one from the Alexandria database", "slab": {"atoms": 84, "thickness_A": 15.3, "surface_cell": {"a": 6.23, "b": 10.81, "gamma": 89.9}}}, "ground_state": {"method": "r²SCAN", "program": "dft", "energy_above_hull_meV_per_atom": 43, "magnetic_order": "none"}, "notes_on_the_results": {"notes": ["The face has states of its own at the Fermi level. Moments or a larger reconstruction could open a gap and lower the energy.", "The band edges in HSE06 rest on its gap for the crystal, of 1.21 eV. In our tests on eight semiconductors of Ru or Ir, HSE06's gaps were 0.3 eV wider than measured on average, and r²SCAN's were the nearer in six.", "HSE06 was run on a mesh that is coarse for a slab with no gap, so its band edges are less sure.", "Another cut of this face, which the learned potential puts about as low or lower, wasn't calculated to the end or failed a check."]}, "run_times": {"this_property": ["The learned potential PET-OMat, first guess at the structure, which DFT may not use (14 atoms): 9 s on 4 vCPUs (AMD EPYC).", "The learned potential PET-OMat, screening and relaxations of candidate slabs, 3 runs (at most 128 atoms): from 2.0 min (1 face) to 11 min (12 faces) on 16 vCPUs, summing to 16 min.", "r²SCAN single point, 29 runs: from 17 s (28 atoms, 120 k-points) to 7.3 min (140 atoms, 49 k-points, cell with vacuum) on 16 vCPUs, summing to 57 min.", "r²SCAN single point, 4 runs: from 12 s (14 atoms, 175 k-points) to 87 s (42 atoms, 16 k-points, cell with vacuum) on 4 vCPUs (Intel Xeon), summing to 2.3 min.", "r²SCAN relaxation in a fixed cell, 15 runs (cell with vacuum): from 33 s (42 atoms, 16 k-points, 7 steps) to 7.4 min (140 atoms, 25 k-points, 5 steps) on 16 vCPUs, summing to 39 min.", "HSE06 single point with band energies (14 atoms, 108 k-points, bands at 4 k-points): 22 s on 16 vCPUs (AMD EPYC).", "r²SCAN single point with band energies, 2 runs (14 atoms, bands at 1 k-point): 10 s (108 k-points) and 10 s (5×5×5 k-mesh) on 4 vCPUs (Intel Xeon).", "r²SCAN single point with band energies (140 atoms, 49 k-points, bands at 16 k-points, cell with vacuum): 7.6 min on 16 vCPUs (AMD EPYC).", "HSE06 single point, 5 runs (cell with vacuum): from 3.0 min (42 atoms, 16 k-points) to 11 min (84 atoms, 9 k-points) on 16 vCPUs, summing to 32 min.", "Together these used 41 vCPU-hours.", "These runs were for 6 cuts of its faces together."]}}